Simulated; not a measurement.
{"formula": "TaNi9Si2", "space_group": "P4/mmm", "property": "Bader charges", "method": {"name": "r²SCAN, with Bader's analysis of the density", "program": "our DFT code", "known_error": "In our tests on over 100 crystals, our DFT code's and VASP's mean charges of an element differed by 0.01 e in the median, and by about 0.3 e at most, in perchlorates, where our DFT code's match a calculation with all the electrons."}, "notes": ["Sites are numbered by element in the order of the structure's list, and are given only where an element's atoms differ by 0.05 e or more.", "A Bader charge is not an oxidation state: in a salt it's usually smaller, and in an alloy it also counts how the atoms share the space.", "Our own script averages the atoms' charges, and gives any maximum of the density on a bond between two like atoms of a non-metal or metalloid to those atoms.", "Electrons between the atoms, as in an electride, count as an atom's unless the density has a maximum there.", "The values leave out spin–orbit coupling."], "structure": {"cell": {"a": 3.542, "c": 10.473}, "sites": [["Ta", "1a", 0, 0, 0], ["Ni", "1c", 0.5, 0.5, 0], ["Ni", "2e", 0, 0.5, 0.5], ["Ni", "2h", 0.5, 0.5, 0.3379], ["Ni", "4i", 0, 0.5, 0.1757], ["Si", "2g", 0, 0, 0.3409]], "relaxed_in": "r²SCAN", "starting_structure": "a calculated one from the Alexandria database"}, "values": {"mean_charges_e": {"Ta": 1.37, "Ni": -0.24, "Si": 0.38}, "charges_of_unlike_sites_e": {"Ni1": -0.45, "Ni2": -0.16, "Ni3": -0.12, "Ni4": -0.28}, "mean_basin_volumes_Å3": {"Ta": 12.0, "Ni": 10.8, "Si": 11.2}}, "ground_state": {"method": "r²SCAN", "program": "our DFT code", "energy_above_hull_meV_per_atom": 14, "magnetic_order": "none"}, "run_times": {"this_property": ["Our DFT code, r²SCAN single point with Bader charges (12 atoms, 726 k-points): 43 s on 4 vCPUs (AMD EPYC)."]}}